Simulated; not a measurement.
{"formula": "Sc2AlSi2", "space_group": "C2/m", "property": "optical response and colour of a metal", "method": {"name": "r²SCAN", "program": "dft", "known_error": "In our tests on 21 metals, its reflectance near 633 nm missed the measured one by 4 percentage points in the median, but by 19 to 28 in copper, TiN and AuAl₂, and in an earlier test by 38 in VN."}, "notes": ["The spectrum is that of independent particles, without local fields or spin–orbit coupling. The free electrons' damping isn't calculated, but taken as 0.1 eV. The transitions between bands are smeared by 0.1 eV, and their lifetimes, which would smooth peaks and dips, are left out.", "A reflectance is a flat surface's at normal incidence, and the colour is that of its mirror reflection in daylight. They and ε are means over polarisations. The film is free-standing and has that mean ε, and the sunlight is AM1.5G. The sphere is far smaller than the wavelength, and a value for a range is a mean over photon energy.", "The lowest plasmon is taken as the first energy at which ε₁ rises through zero with an ε₂ under 2, or under 5 if that zero is sharp. The strongest peak of energy loss can lie far higher. Over 8 eV ε₁ often grazes zero, so the plasmon can be many eV wide, and another zero could have counted. Its energy hasn't been tested against measurement."], "caution": "The crystal's structure or ground state is in some doubt; see the notes after the results.", "structure": {"cell": {"a": 10.253, "b": 4.008, "c": 9.494, "beta": 115.81}, "sites": [["Sc", "4i", 0.0091, 0, 0.1779], ["Sc", "4i", 0.1856, 0, 0.6045], ["Al", "4i", 0.2887, 0, 0.1595], ["Si", "4i", 0.3668, 0, 0.9338], ["Si", "4i", 0.4649, 0, 0.6046]], "relaxed_in": "r²SCAN", "starting_structure": "a calculated one from the Alexandria database"}, "values": {"unscreened_plasma_energy_of_free_electrons_eV": 2.87, "least_unscreened_plasma_energy_over_polarisations_eV": 2.54, "polarisation_of_plasmon_and_onset": "in the direction in which the crystal conducts best", "lowest_plasmon_eV": 16.27, "interband_onset_eV": null, "reflectance_percent": {"450 nm": 51, "550 nm": 52, "633 nm": 53, "650 nm": 53}, "permittivity_at_633_nm": {"ε1": 2.8, "ε2": 21}, "interband_ε2": {"0.5 eV": 62, "0.75 eV": 44, "1 eV": 29, "1.25 eV": 30, "1.5 eV": 25, "2 eV": 21, "3 eV": 15, "5 eV": 12}, "colour_CIELAB": {"L*": 77, "a*": 0, "b*": 1, "C*": 1}, "sunlight_absorbed_by_an_opaque_piece_percent": 45, "daylight_through_a_10_nm_film_percent": 23, "width_of_hyperbolic_range_eV": 0.0, "absorption_of_a_small_sphere_in_water_um2_per_um3": {"400 to 700 nm": 13, "700 to 1350 nm": 4.9}, "mean_interband_ε2_from_800_to_2500_nm": 36}, "ground_state": {"method": "r²SCAN", "program": "dft", "energy_above_hull_meV_per_atom": 69, "magnetic_order": "none"}, "notes_on_the_results": {"notes": ["The free electrons' plasma energy is 2.87 eV (3.3 nearly perpendicular to the ab plane, 2.7 at 7° from a and 2.5 along b). The plasmon is given for light polarised in the direction in which the crystal conducts best. That polarisation's ε₁ first rises through zero at 1.35 eV, but with an ε₂ of 24 that is too damped to count as a plasmon. The lowest zero that is sharp, or has little loss, is the plasmon at 16.27 eV.", "For light polarised in the direction in which the crystal conducts best, the ε₂ of the transitions between bands is already over 1 at 0.3 eV, the lowest energy that is looked at, so no onset is given. A clear window, in which it stays under 1 just above the plasmon, is looked for only where the plasmon lies under 5 eV.", "At 633 nm, by axis, ε is −5.5 + 26i at 45° from a, 6.0 + 18i along b and 7.8 + 20i at 20° from c. Depending on the polarisation, the reflectance runs from 47 to 62%, a contrast of 14 points by the unrounded values.", "The absorption of a small sphere of it in water has no strong, clear peak between 0.5 and 5 eV, but rises to 45 μm² per μm³ by 5 eV. The sphere's plasmon needs ε₁ near −3.5 and a small ε₂.", "From 0.3 eV, the lowest energy that is looked at, to 3.66 eV, ε₁ is negative for one polarisation and positive for another, and that is the widest of several such stretches. But to count as hyperbolic it has to be larger in size than ε₂ in both, and no such range is 0.05 eV wide. Within that stretch it comes nearest at 0.94 eV, where ε is −9.1 + 33i at 13° from c and 7.8 + 26i along b.", "The remaining notes are on the crystal's structure and ground state.", "The crystal lies 69 meV per atom above another structure of this formula, one from the Materials Project in space group P4/mbm."]}, "run_times": {"this_property": ["r²SCAN single point with independent-particle optics (10 atoms, 384 k-points, 192-point k-mesh for the optics, 106 bands, k·p interpolation between the k-points): 32 s on 16 vCPUs (Intel Xeon)."]}}